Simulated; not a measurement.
{"formula": "PtAsS", "space_group": "Pca2_1", "property": "optical response and colour of a metal", "method": {"name": "r²SCAN", "program": "dft", "known_error": "In our tests on 21 metals, its reflectance near 633 nm missed the measured one by 4 percentage points in the median, but by 19 to 28 in copper, TiN and AuAl₂, and in an earlier test by 38 in VN."}, "notes": ["The spectrum is that of independent particles, without local fields or spin–orbit coupling. The free electrons' damping isn't calculated, but taken as 0.1 eV. The transitions between bands are smeared by 0.1 eV, and their lifetimes, which would smooth peaks and dips, are left out.", "A reflectance is a flat surface's at normal incidence, and the colour is that of its mirror reflection in daylight. They and ε are means over polarisations. The film is free-standing and has that mean ε, and the sunlight is AM1.5G. The sphere is far smaller than the wavelength, and a value for a range is a mean over photon energy. The dip is the lowest clear local minimum from 390 to 750 nm, and its place is only rough.", "The lowest plasmon is taken as the first energy at which ε₁ rises through zero with an ε₂ under 2, or under 5 if that zero is sharp. The strongest peak of energy loss can lie far higher. Over 8 eV ε₁ often grazes zero, so the plasmon can be many eV wide, and another zero could have counted. Its energy hasn't been tested against measurement."], "caution": "The crystal's structure or ground state is in some doubt; see the notes after the results.", "structure": {"cell": {"a": 5.919, "b": 5.914, "c": 6.156}, "sites": [["Pt", "4a", -0.0034, 0.2481, 0], ["As", "4a", 0.1123, 0.8644, 0.1201], ["S", "4a", 0.1151, 0.3632, 0.4097]], "relaxed_in": "r²SCAN", "starting_structure": "a calculated one from the Alexandria database"}, "values": {"unscreened_plasma_energy_of_free_electrons_eV": 2.98, "least_unscreened_plasma_energy_over_polarisations_eV": 2.37, "polarisation_of_plasmon_and_onset": "along c", "lowest_plasmon_eV": 20.64, "interband_onset_eV": null, "reflectance_percent": {"450 nm": 44, "550 nm": 41, "633 nm": 33, "650 nm": 31}, "permittivity_at_633_nm": {"ε1": 8.9, "ε2": 7.4}, "dip_in_reflectance": {"wavelength_nm": 670, "reflectance_percent": 31}, "interband_ε2": {"0.5 eV": 63, "0.75 eV": 33, "1 eV": 12, "1.25 eV": 17, "1.5 eV": 12, "2 eV": 7.7, "3 eV": 13, "5 eV": 10}, "colour_CIELAB": {"L*": 69, "a*": -5, "b*": -5, "C*": 7}, "sunlight_absorbed_by_an_opaque_piece_percent": 54, "daylight_through_a_10_nm_film_percent": 34, "width_of_hyperbolic_range_eV": 0.0, "absorption_of_a_small_sphere_in_water_um2_per_um3": {"400 to 700 nm": 11, "700 to 1350 nm": 9.2}, "mean_interband_ε2_from_800_to_2500_nm": 24}, "ground_state": {"method": "r²SCAN", "program": "dft", "energy_above_hull_meV_per_atom": 79, "magnetic_order": "none"}, "notes_on_the_results": {"notes": ["The free electrons' plasma energy is 2.98 eV (2.4 along a, 2.7 along b and 3.7 along c). The plasmon is given for light polarised along c, where the crystal conducts best. That polarisation's ε₁ first rises through zero at 0.97 eV, but with an ε₂ of 11 that is too damped to count as a plasmon. The lowest zero that is sharp, or has little loss, is the plasmon at 20.64 eV.", "Up to 8 eV, the mean ε₂ of the transitions between bands has a local peak of 15 at 2.6 eV. For light polarised along c, the ε₂ of the transitions between bands is already over 1 at 0.3 eV, the lowest energy that is looked at, so no onset is given. A clear window, in which it stays under 1 just above the plasmon, is looked for only where the plasmon lies under 5 eV.", "At 633 nm, depending on the polarisation, it reflects 32% along a, 30% along b and 35% along c, a contrast of 4 points by the unrounded values.", "Between 0.5 and 5 eV, a small sphere of it in water absorbs with its most prominent peak at 1.65 eV, where its cross-section for each volume is 13 μm² per μm³ and ε is 1.2 + 9.3i for the polarisation that absorbs most. By 5 eV that cross-section has risen further, to 43. The sphere's plasmon needs ε₁ near −3.5 and a small ε₂.", "From 5.46 eV to 6.25 eV, ε₁ is negative for one polarisation and positive for another, and that is the widest of several such stretches. But to count as hyperbolic it has to be larger in size than ε₂ in both, and no such range is 0.05 eV wide. Within that stretch it comes nearest at 6.12 eV, where ε is −0.04 + 7.8i along a, −0.58 + 7.9i along b and 1.6 + 6.5i along c.", "The remaining notes are on the crystal's structure and ground state.", "Another structure of this formula, one from the Materials Project in space group P2_13, lies 7 meV per atom below the crystal."]}, "run_times": {"this_property": ["r²SCAN single point with independent-particle optics (12 atoms, 300 k-points, 150-point k-mesh for the optics, 164 bands, k·p interpolation between the k-points): 3.8 min on 4 vCPUs (Intel Xeon)."]}}